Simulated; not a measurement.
{"material": "amorphous SiO₂/largely crystalline HfO₂ with an oxide layer of 50% Ba and 50% In", "family": "dipole layers between amorphous silica and largely crystalline hafnia", "design": {"dopant": "In", "codopant": "Ba", "share": 50}, "added_cations_1e14_per_cm2": {"Ba": 3.63, "In": 3.63}, "method": "Learned potentials made this structure. NEP89 quenched the two films, and PET-MAD relaxed them, and then, with every mass set to 25 u, melted the middle of the stack at 5000 K, held it at 3200 K for 4.5 ps, cooled it to 1400 K in 9 ps and then to 100 K, and relaxed it. r²SCAN at 500 eV (PAW, Γ point, dipole correction) then relaxed it for up to 12 steps, towards 0.12 eV/Å. Atoms tagged 0 stayed where the potentials put them, and those tagged 2 moved as one body. The undoped stacks' and crystalline oxides' values were calculated beforehand in the DFT code, with the same PAW files. A threshold shift is the vacuum step of a blank, which is the same stack with a layer of HfO₂, less this stack's.", "check_against_measurements": "This method missed its check: for six elements, differences between mean shifts were 0.32 V off, where 0.25 was allowed and predicting no change gives 0.44. That supports a large change's direction, and not its size. The other quantities are unchecked. No measured shift was compared for Ba. No measured shift was compared for In.", "limits": "There is no silicon channel, gate metal or fixed charge, and the layer was put at the interface by hand. The potentials have no explicit long-range electrostatics. PET-MAD's energies favour large dipoles more than r²SCAN's do, so it probably exaggerates differences between layers. The slab's free faces can set its gap. The melt's height is fixed by an assumed volume for each oxide, which the added thickness mostly repeats.", "note": "This is one small glass. Its step scatters from glass to glass by 0.6 to 1.2 V, depending on the layer, so only the mean of many is a prediction. A state's shares are as the DFT code divides it among the atoms, and another division would give other shares.", "zero_of_the_shifts": "The blank only adds HfO₂ to HfO₂, which should shift nothing, yet its vacuum step lies 0.26 ± 0.05 V from that of the stack with no layer, for an unknown cause. So the zero of these shifts is unsure by about that much, and those from the blank were mostly more negative than the measured ones.", "threshold_shift_of_all_cells_V": {"mean": -0.942, "standard_error": 0.076, "cells": 127, "mean_from_the_stack_with_no_layer": -0.672}, "r2SCAN": {"vacuum_step_hafnia_less_silica_eV": -1.171, "slab_gap_eV": 2.437, "highest_filled_state_shares": {"O": 0.93, "Si": 0.04, "Hf": 0.0, "In": 0.0, "Ba": 0.02}, "lowest_empty_state_shares": {"O": 0.53, "Si": 0.04, "Hf": 0.04, "In": 0.38, "Ba": 0.01}, "threshold_shift_V": -0.168, "largest_force_left_eV_per_angstrom": 0.086, "dopants": {"Ba": {"effective_coordination_number": 4.91, "oxygen_bond_angstrom": 2.699, "share_of_its_oxygens_on_Si": 0.95, "share_of_its_oxygens_on_Hf": 0.05}, "In": {"effective_coordination_number": 4.13, "oxygen_bond_angstrom": 2.104, "share_of_its_oxygens_on_Si": 0.62, "share_of_its_oxygens_on_Hf": 0.56}}, "Si_O_Si_bridges": 40, "oxygens_on_one_Si": 16, "O_O_bonds": 0}, "structure_from_the_learned_potentials": {"cell_angstrom": [10.5, 10.5, 30.0], "elements": "O Si O O O O Si O O O Si O O O Si O O Si O Si O Si O O O Si O Si Si O Si Si O O O O Si O O O O O Si O O O O O Si Si Si Si O O O O O O O O Si O O Si Si Si O O Si O Si O Hf O O O Hf Hf Hf O O O Hf Hf O O O Hf Hf O O Hf O O O O Hf O O Hf Hf Hf O O O O O O Hf O Hf O O O O O Hf O Hf Hf O Hf O Hf O O O O O O Hf O Hf O O O O O Hf Hf O O O O O O O In O In Ba In O O In Ba Ba O Ba O O O", "tags": "101011110110010110111010100010111101110000100001001010100100000101101100222222211122122112121111122112221122211121212121212121212211221212111211111111111111111111", "positions_angstrom": [[6.14, 0.66, 15.385], [9.276, 6.598, 9.027], [0.728, 0.017, 10.113], [2.996, 5.014, 5.31], [8.505, 0.729, 14.257], [9.598, 8.821, 11.047], [0.148, 5.159, 12.942], [0.041, 0.13, 12.617], [1.563, 6.036, 7.041], [8.748, 6.409, 10.524], [9.961, 10.41, 11.131], [9.256, 2.443, 7.595], [2.486, 1.594, 9.035], [6.226, 2.222, 13.412], [8.118, 1.306, 7.484], [8.869, 1.023, 10.866], [3.781, 6.543, 11.793], [5.619, 5.34, 8.581], [2.909, 0.213, 11.599], [2.097, 0.912, 10.416], [6.746, 4.81, 12.912], [3.418, 9.474, 7.564], [3.416, 0.713, 15.953], [8.483, 7.932, 8.509], [7.665, 2.876, 15.548], [4.455, 5.193, 6.013], [5.246, 6.572, 5.651], [1.819, 4.564, 6.378], [7.189, 1.651, 14.6], [4.248, 5.209, 7.671], [4.939, 0.718, 16.523], [1.246, 3.749, 10.41], [9.476, 4.799, 14.03], [0.221, 4.485, 11.445], [0.328, 7.123, 8.974], [7.753, 7.74, 12.591], [10.038, 0.129, 14.148], [1.473, 4.743, 13.827], [0.644, 3.569, 8.882], [4.739, 2.2, 7.727], [10.146, 8.079, 6.6], [4.772, 8.794, 6.989], [9.062, 7.446, 11.78], [6.522, 4.073, 8.062], [7.016, 1.912, 6.45], [3.622, 9.763, 9.167], [6.17, 6.789, 8.109], [6.385, 0.174, 11.142], [5.922, 2.996, 6.971], [5.887, 7.631, 6.736], [7.276, 1.305, 10.523], [8.675, 8.676, 7.083], [0.638, 1.07, 14.863], [8.685, 10.321, 7.132], [1.525, 2.322, 11.152], [0.257, 4.085, 6.275], [2.465, 3.141, 6.899], [10.388, 6.773, 12.53], [2.119, 8.528, 7.417], [7.323, 1.287, 8.898], [10.026, 3.853, 7.728], [3.101, 0.407, 6.831], [5.366, 3.873, 5.711], [4.007, 5.098, 11.176], [0.922, 7.451, 7.48], [6.194, 3.482, 12.316], [6.895, 2.826, 10.997], [9.201, 5.213, 8.128], [10.094, 8.28, 16.073], [5.272, 5.342, 10.121], [3.167, 1.871, 7.579], [7.318, 8.254, 6.246], [9.682, 2.482, 23.16], [8.327, 9.486, 24.621], [3.076, 5.982, 24.63], [8.327, 5.981, 24.622], [9.695, 5.981, 23.153], [7.026, 4.229, 24.259], [9.695, 9.483, 23.152], [9.376, 5.967, 21.054], [6.937, 3.679, 18.806], [1.14, 0.86, 18.783], [1.78, 7.731, 24.26], [7.032, 7.732, 24.252], [1.623, 6.025, 20.978], [8.268, 0.746, 22.67], [5.877, 2.484, 24.688], [0.357, 2.893, 19.026], [7.987, 7.74, 20.542], [3.019, 4.224, 22.679], [1.545, 4.547, 18.956], [1.772, 0.734, 24.267], [9.495, 4.438, 18.967], [4.082, 9.459, 21.08], [6.876, 2.441, 20.928], [6.92, 5.929, 20.353], [5.293, 9.518, 19.474], [0.625, 2.482, 24.69], [5.548, 4.23, 22.875], [5.409, 2.396, 19.464], [2.904, 4.364, 20.556], [4.443, 5.982, 23.158], [0.299, 4.229, 22.877], [5.887, 5.987, 24.68], [5.368, 9.839, 17.311], [9.432, 2.394, 20.635], [3.031, 7.734, 22.676], [5.546, 0.736, 22.876], [4.43, 2.483, 23.167], [1.654, 2.627, 20.593], [2.629, 0.831, 20.596], [4.172, 6.046, 20.979], [5.888, 9.48, 24.682], [6.568, 0.682, 19.103], [5.558, 7.734, 22.864], [5.167, 2.167, 17.278], [7.025, 0.735, 24.259], [6.844, 9.456, 20.895], [4.442, 9.484, 23.16], [0.155, 9.386, 19.229], [3.068, 2.485, 24.648], [2.773, 7.745, 20.586], [8.269, 4.223, 22.671], [8.067, 4.128, 20.456], [0.635, 5.986, 24.684], [1.61, 9.581, 20.676], [3.076, 9.485, 24.632], [4.116, 2.518, 21.056], [0.299, 0.736, 22.876], [3.018, 0.746, 22.681], [5.407, 6.125, 19.01], [5.89, 5.721, 17.075], [1.774, 4.229, 24.266], [8.319, 2.484, 24.639], [10.222, 9.071, 14.621], [0.309, 7.733, 22.867], [8.968, 0.065, 18.709], [8.282, 7.734, 22.666], [8.04, 0.675, 20.539], [0.222, 6.087, 19.509], [6.697, 8.033, 18.849], [0.635, 9.479, 24.683], [0.038, 6.712, 16.159], [9.432, 9.512, 21.001], [4.535, 3.765, 12.026], [0.411, 9.322, 17.079], [4.386, 4.281, 19.127], [7.515, 9.604, 17.529], [0.619, 2.967, 16.944], [1.44, 0.785, 16.704], [7.386, 6.356, 14.632], [0.333, 4.613, 15.654], [9.394, 7.696, 19.1], [2.643, 4.604, 10.376], [6.42, 3.795, 16.817], [2.953, 1.952, 13.425], [2.035, 8.212, 11.037], [8.472, 8.355, 16.305], [5.803, 8.454, 10.671], [1.398, 7.689, 19.055], [4.164, 7.758, 19.067], [4.002, 0.73, 19.184]]}, "structure_after_r2SCAN": {"cell_angstrom": [10.5, 10.5, 30.0], "elements": "O Si O O O O Si O O O Si O O O Si O O Si O Si O Si O O O Si O Si Si O Si Si O O O O Si O O O O O Si O O O O O Si Si Si Si O O O O O O O O Si O O Si Si Si O O Si O Si O Hf O O O Hf Hf Hf O O O Hf Hf O O O Hf Hf O O Hf O O O O Hf O O Hf Hf Hf O O O O O O Hf O Hf O O O O O Hf O Hf Hf O Hf O Hf O O O O O O Hf O Hf O O O O O Hf Hf O O O O O O O In O In Ba In O O In Ba Ba O Ba O O O", "tags": "101011110110010110111010100010111101110000100001001010100100000101101100222222211122122112121111122112221122211121212121212121212211221212111211111111111111111111", "positions_angstrom": [[6.032, 0.899, 15.455], [9.276, 6.598, 9.027], [0.693, 0.097, 10.161], [2.996, 5.014, 5.31], [8.431, 0.918, 14.352], [9.591, 8.891, 11.057], [0.133, 5.249, 12.945], [-0.051, 0.246, 12.666], [1.563, 6.036, 7.041], [8.751, 6.45, 10.527], [9.918, 10.488, 11.169], [9.256, 2.443, 7.595], [2.486, 1.594, 9.035], [6.196, 2.365, 13.421], [8.118, 1.306, 7.484], [8.828, 1.097, 10.887], [3.764, 6.605, 11.772], [5.619, 5.34, 8.581], [2.878, 0.269, 11.611], [2.067, 0.982, 10.438], [6.728, 4.929, 12.801], [3.418, 9.474, 7.564], [3.305, 0.918, 16.021], [8.483, 7.932, 8.509], [7.541, 3.116, 15.59], [4.455, 5.193, 6.013], [5.246, 6.572, 5.651], [1.819, 4.564, 6.378], [7.113, 1.854, 14.662], [4.248, 5.209, 7.671], [4.828, 0.947, 16.589], [1.239, 3.816, 10.406], [9.454, 4.886, 14.02], [0.23, 4.561, 11.451], [0.328, 7.123, 8.974], [7.726, 7.812, 12.57], [9.949, 0.288, 14.199], [1.451, 4.888, 13.861], [0.644, 3.569, 8.882], [4.739, 2.2, 7.727], [10.146, 8.079, 6.6], [4.772, 8.794, 6.989], [9.039, 7.512, 11.769], [6.522, 4.073, 8.062], [7.016, 1.912, 6.45], [3.622, 9.763, 9.167], [6.17, 6.789, 8.109], [6.35, 0.224, 11.163], [5.922, 2.996, 6.971], [5.887, 7.631, 6.736], [7.238, 1.347, 10.525], [8.675, 8.676, 7.083], [0.573, 1.219, 14.891], [8.685, 10.321, 7.132], [1.527, 2.4, 11.158], [0.257, 4.085, 6.275], [2.465, 3.141, 6.899], [10.368, 6.856, 12.524], [2.119, 8.528, 7.417], [7.323, 1.287, 8.898], [10.026, 3.853, 7.728], [3.101, 0.407, 6.831], [5.366, 3.873, 5.711], [3.985, 5.158, 11.159], [0.922, 7.451, 7.48], [6.164, 3.573, 12.28], [6.833, 2.872, 10.967], [9.201, 5.213, 8.128], [9.965, 8.447, 16.123], [5.254, 5.375, 10.113], [3.167, 1.871, 7.579], [7.318, 8.254, 6.246], [9.479, 2.732, 23.228], [8.124, 9.736, 24.688], [2.874, 6.232, 24.698], [8.124, 6.231, 24.69], [9.492, 6.231, 23.221], [6.823, 4.479, 24.327], [9.492, 9.733, 23.219], [9.187, 6.213, 21.118], [6.785, 3.892, 18.878], [0.957, 1.082, 18.83], [1.577, 7.981, 24.328], [6.829, 7.982, 24.319], [1.44, 6.259, 21.044], [8.066, 0.996, 22.738], [5.674, 2.734, 24.756], [0.187, 3.128, 19.076], [7.812, 7.968, 20.61], [2.816, 4.474, 22.747], [1.378, 4.783, 19.012], [1.57, 0.984, 24.335], [9.325, 4.669, 19.036], [3.893, 9.714, 21.139], [6.684, 2.702, 21.025], [6.737, 6.154, 20.412], [5.124, 9.765, 19.542], [0.422, 2.732, 24.758], [5.345, 4.479, 22.943], [5.232, 2.638, 19.547], [2.723, 4.601, 20.617], [4.24, 6.232, 23.226], [0.096, 4.479, 22.945], [5.684, 6.237, 24.748], [5.255, 10.072, 17.38], [9.245, 2.618, 20.679], [2.828, 7.984, 22.744], [5.344, 0.986, 22.943], [4.228, 2.733, 23.235], [1.466, 2.862, 20.644], [2.446, 1.064, 20.66], [3.985, 6.295, 21.043], [5.685, 9.73, 24.749], [6.374, 0.941, 19.214], [5.355, 7.984, 22.932], [5.027, 2.4, 17.342], [6.823, 0.985, 24.327], [6.658, 9.683, 20.961], [4.239, 9.734, 23.227], [-0.026, 9.616, 19.286], [2.866, 2.735, 24.716], [2.596, 7.988, 20.648], [8.067, 4.473, 22.739], [7.89, 4.364, 20.522], [0.433, 6.235, 24.752], [1.419, 9.822, 20.737], [2.873, 9.735, 24.7], [3.92, 2.759, 21.124], [0.096, 0.986, 22.944], [2.815, 0.996, 22.749], [5.236, 6.369, 19.062], [5.736, 5.934, 17.151], [1.571, 4.479, 24.334], [8.116, 2.734, 24.707], [10.102, 9.231, 14.674], [0.106, 7.983, 22.935], [8.758, 0.258, 18.755], [8.079, 7.984, 22.734], [7.852, 0.916, 20.606], [0.049, 6.316, 19.577], [6.526, 8.25, 18.918], [0.432, 9.729, 24.751], [-0.072, 6.882, 16.186], [9.247, 9.754, 21.062], [4.495, 3.833, 12.022], [0.239, 9.514, 17.139], [4.214, 4.523, 19.198], [7.38, 9.727, 17.564], [0.5, 3.172, 16.994], [1.312, 1.011, 16.761], [7.336, 6.44, 14.608], [0.284, 4.8, 15.675], [9.214, 7.924, 19.164], [2.63, 4.67, 10.342], [6.304, 4.012, 16.899], [2.928, 2.021, 13.45], [2.0, 8.274, 11.052], [8.337, 8.472, 16.336], [5.764, 8.507, 10.626], [1.222, 7.923, 19.124], [3.99, 8.002, 19.131], [3.815, 0.969, 19.24]]}, "run_times": ["melt and quench of 2 cells with the learned potential PET-MAD, 64 runs (162 atoms): 2,210 to 11,181 s each on 4 vCPUs (AMD EPYC, Intel Xeon).", "r²SCAN relaxation, 127 runs (162 atoms): 112 to 1,257 s each on 16 vCPUs (AMD EPYC, Intel Xeon).", "HSE06 single point, 4 runs (162 atoms): 539 to 985 s each on 16 vCPUs (AMD EPYC, Intel Xeon)."]}